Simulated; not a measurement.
{"material": "amorphous SiO₂/largely crystalline HfO₂ with an oxide layer of 50% Ag and 50% Dy", "family": "dipole layers between amorphous silica and largely crystalline hafnia", "design": {"dopant": "Ag", "codopant": "Dy", "share": 50}, "added_cations_1e14_per_cm2": {"Ag": 3.63, "Dy": 3.63}, "method": "Learned potentials made this structure. NEP89 quenched the two films, and PET-MAD relaxed them, and then, with every mass set to 25 u, melted the middle of the stack at 5000 K, held it at 3200 K for 4.5 ps, cooled it to 1400 K in 9 ps and then to 100 K, and relaxed it. r²SCAN in our DFT code at 500 eV (PAW, Γ point, dipole correction) then relaxed it for up to 12 steps, towards 0.12 eV/Å. Atoms tagged 0 stayed where the potentials put them, and those tagged 2 moved as one body. The undoped stacks' and crystalline oxides' values were calculated beforehand in our DFT code, with the same PAW files. A threshold shift is the vacuum step of a blank, which is the same stack with a layer of HfO₂, less this stack's. The learned potential is poor for open 4f shells, so it melted Y in place of Dy, and only the DFT relaxation tells the two apart. There Dy is trivalent, with its 4f electrons held in the core, so their levels are left out of the gap.", "check_against_measurements": "This method missed its check: for six elements, differences between mean shifts were 0.32 V off, where 0.25 was allowed and predicting no change gives 0.44. That supports a large change's direction, and not its size. The other quantities are unchecked. No measured shift was compared for Ag. Measured with Dy alone, in other stacks: about −0.25 V from a 1 nm cap, of which an unknown share reached the interface (Van Elshocht et al., Journal of Vacuum Science and Technology B 27, 209, 2009).", "limits": "There is no silicon channel, gate metal or fixed charge, and the layer was put at the interface by hand. The potentials have no explicit long-range electrostatics. PET-MAD's energies favour large dipoles more than r²SCAN's do, so it probably exaggerates differences between layers. The slab's free faces can set its gap. The melt's height is fixed by an assumed volume for each oxide, which the added thickness mostly repeats.", "note": "This is one small glass. Its step scatters from glass to glass by 0.6 to 1.2 V, depending on the layer, so only the mean of many is a prediction. A state's shares are as our DFT code divides it among the atoms, and another division would give other shares.", "caution": "Some of these results are doubtful; see the notes after them.", "zero_of_the_shifts": "The blank only adds HfO₂ to HfO₂, which should shift nothing, yet its vacuum step lies 0.26 ± 0.05 V from that of the stack with no layer, for an unknown cause. So the zero of these shifts is unsure by about that much, and those from the blank were mostly more negative than the measured ones.", "threshold_shift_of_all_cells_V": {"mean": -0.834, "standard_error": 0.084, "cells": 120, "mean_from_the_stack_with_no_layer": -0.566}, "r2SCAN": {"vacuum_step_hafnia_less_silica_eV": -0.946, "slab_gap_eV": 2.576, "highest_filled_state_shares": {"O": 0.41, "Si": 0.02, "Hf": 0.0, "Dy": 0.0, "Ag": 0.56}, "lowest_empty_state_shares": {"O": 0.38, "Si": 0.03, "Hf": 0.09, "Dy": 0.11, "Ag": 0.39}, "threshold_shift_V": -0.32, "largest_force_left_eV_per_angstrom": 0.089, "dopants": {"Ag": {"effective_coordination_number": 2.91, "oxygen_bond_angstrom": 2.254, "share_of_its_oxygens_on_Si": 0.82, "share_of_its_oxygens_on_Hf": 0.18}, "Dy": {"effective_coordination_number": 5.43, "oxygen_bond_angstrom": 2.282, "share_of_its_oxygens_on_Si": 0.63, "share_of_its_oxygens_on_Hf": 0.37}}, "Si_O_Si_bridges": 42, "oxygens_on_one_Si": 12, "O_O_bonds": 0}, "structure_from_the_learned_potentials": {"cell_angstrom": [10.5, 10.5, 29.0], "elements": "O O Si O O O O O O Si Si O Si Si Si O O O Si O O O Si O O O Si Si O O Si O O O Si O Si O O Si O O O O O Si O Si O Si Si O O Si Si Si O O O O O Si O O O O Si Si O O O O Hf O O Hf Hf O O Hf O O O Hf O O O O O O O O O Hf O O O Hf Hf O O Hf O Hf O O Hf O Hf O Hf O O O Hf O Hf Hf O O O O O Hf Hf O Hf Hf Hf Hf O O O O O O Hf O O O O Hf O O O Dy O Ag O Dy Ag Ag Dy Ag O O O Dy O O", "tags": "0111101110000010111110111110000101101110001000100110001101101110110101012112212111112221121122221122211112222121211112222211211211111122112222221111111111111111", "positions_angstrom": [[4.499, 5.243, 8.104], [1.795, 2.348, 9.836], [5.471, 4.38, 12.025], [4.456, 4.6, 13.293], [2.117, 7.707, 11.144], [5.368, 9.921, 7.934], [6.548, 8.087, 12.772], [0.931, 0.592, 11.959], [0.085, 6.237, 10.244], [0.792, 3.009, 8.754], [7.914, 2.068, 6.48], [8.447, 5.785, 8.613], [2.76, 0.124, 5.74], [0.438, 2.083, 5.969], [8.993, 5.95, 10.161], [2.792, 8.955, 5.326], [10.404, 9.877, 14.184], [0.939, 1.852, 14.411], [1.537, 6.149, 10.986], [8.218, 7.067, 11.042], [2.511, 10.405, 13.998], [0.823, 3.657, 5.585], [3.578, 8.335, 10.778], [6.143, 1.184, 9.928], [6.509, 0.437, 12.451], [8.328, 2.0, 11.31], [1.508, 2.03, 11.4], [3.788, 9.513, 8.127], [1.086, 4.467, 8.036], [6.609, 2.054, 5.475], [2.963, 7.455, 6.157], [4.513, 7.145, 10.148], [4.731, 3.863, 5.85], [6.571, 5.479, 12.298], [4.111, 5.638, 9.62], [4.02, 1.155, 5.321], [4.538, 5.664, 14.632], [9.167, 8.867, 16.265], [4.21, 9.012, 12.116], [8.201, 5.135, 7.156], [9.337, 1.757, 5.727], [6.716, 5.608, 6.587], [0.246, 3.028, 11.826], [8.079, 3.522, 7.184], [2.84, 0.066, 7.359], [6.01, 0.874, 8.349], [4.853, 4.562, 10.56], [5.057, 2.26, 6.007], [9.622, 5.495, 6.386], [9.38, 3.153, 10.941], [6.77, 1.575, 11.386], [3.342, 8.028, 7.634], [1.396, 0.926, 5.279], [5.08, 5.308, 6.575], [0.126, 8.814, 15.513], [7.501, 6.788, 12.497], [7.493, 1.018, 7.67], [2.866, 2.33, 12.193], [1.486, 9.373, 16.284], [1.676, 6.366, 6.174], [2.534, 5.489, 9.878], [5.118, 8.495, 13.416], [9.822, 3.013, 9.403], [4.261, 6.503, 5.776], [3.464, 9.549, 9.715], [8.37, 6.621, 13.806], [0.707, 5.04, 6.523], [1.048, 0.413, 13.598], [0.707, 1.94, 7.551], [1.642, 5.391, 12.384], [5.08, 1.998, 7.62], [5.909, 2.816, 12.07], [9.049, 4.701, 22.182], [5.463, 10.196, 19.994], [5.894, 5.616, 15.449], [3.798, 2.114, 23.287], [7.298, 2.115, 23.289], [3.79, 4.937, 18.164], [5.547, 6.063, 23.662], [1.97, 8.859, 18.319], [5.553, 2.241, 19.861], [2.014, 7.456, 19.838], [9.238, 2.227, 19.366], [8.982, 8.979, 18.324], [0.294, 8.838, 21.906], [9.05, 3.259, 23.711], [3.797, 8.837, 21.903], [2.058, 4.984, 20.079], [7.193, 2.582, 17.978], [3.802, 6.115, 21.703], [0.214, 10.09, 18.312], [8.963, 4.976, 19.959], [7.292, 8.836, 21.904], [9.042, 9.95, 22.189], [7.296, 6.117, 21.703], [9.043, 0.815, 23.661], [8.958, 10.276, 20.068], [0.285, 6.285, 19.578], [5.545, 9.953, 22.192], [7.302, 3.587, 21.895], [2.047, 3.256, 23.705], [0.409, 1.097, 19.548], [5.557, 4.97, 20.054], [5.505, 3.694, 18.45], [3.854, 2.443, 17.956], [0.298, 6.118, 21.702], [5.55, 4.703, 22.18], [5.546, 0.818, 23.668], [0.294, 7.36, 23.292], [3.722, 2.228, 14.881], [3.796, 7.361, 23.292], [0.313, 7.566, 18.004], [9.042, 8.505, 23.716], [8.993, 7.496, 19.75], [8.827, 3.878, 18.173], [3.789, 7.78, 18.022], [7.254, 6.417, 19.598], [0.296, 2.114, 23.286], [2.045, 6.061, 23.658], [3.8, 3.585, 21.893], [2.046, 0.814, 23.659], [0.294, 0.866, 21.702], [2.124, 2.28, 19.98], [7.368, 1.139, 19.527], [7.292, 7.361, 23.293], [3.136, 5.216, 15.283], [2.161, 3.637, 18.491], [2.045, 9.948, 22.187], [5.5, 8.94, 18.376], [3.766, 6.384, 19.587], [5.537, 7.535, 19.84], [8.959, 4.516, 16.26], [0.361, 4.697, 18.197], [3.764, 10.293, 17.906], [3.803, 0.866, 21.704], [2.045, 8.504, 23.714], [3.826, 1.064, 19.58], [2.142, 10.195, 19.98], [7.293, 0.867, 21.705], [0.298, 3.586, 21.891], [5.543, 8.508, 23.721], [2.049, 4.7, 22.18], [9.046, 6.063, 23.66], [5.548, 3.261, 23.707], [8.7, 4.594, 11.027], [2.34, 3.762, 13.809], [4.361, 7.149, 13.945], [10.059, 3.145, 15.249], [1.151, 2.051, 17.632], [7.883, 6.376, 15.863], [2.022, 7.552, 13.674], [8.169, 9.919, 13.567], [2.625, 0.974, 16.205], [1.244, 5.787, 16.316], [5.17, 9.665, 14.48], [7.153, 5.103, 18.054], [7.237, 10.218, 18.118], [4.413, 0.934, 13.329], [7.17, 7.711, 17.845], [0.307, 7.316, 15.008]]}, "structure_after_r2SCAN": {"cell_angstrom": [10.5, 10.5, 29.0], "elements": "O O Si O O O O O O Si Si O Si Si Si O O O Si O O O Si O O O Si Si O O Si O O O Si O Si O O Si O O O O O Si O Si O Si Si O O Si Si Si O O O O O Si O O O O Si Si O O O O Hf O O Hf Hf O O Hf O O O Hf O O O O O O O O O Hf O O O Hf Hf O O Hf O Hf O O Hf O Hf O Hf O O O Hf O Hf Hf O O O O O Hf Hf O Hf Hf Hf Hf O O O O O O Hf O O O O Hf O O O Dy O Ag O Dy Ag Ag Dy Ag O O O Dy O O", "tags": "0111101110000010111110111110000101101110001000100110001101101110110101012112212111112221121122221122211112222121211112222211211211111122112222221111111111111111", "positions_angstrom": [[4.499, 5.243, 8.104], [1.79, 2.339, 9.833], [5.402, 4.377, 12.022], [4.347, 4.598, 13.253], [2.071, 7.729, 11.13], [5.368, 9.921, 7.934], [6.408, 8.064, 12.68], [0.882, 0.554, 11.928], [0.049, 6.288, 10.215], [0.792, 3.009, 8.754], [7.914, 2.068, 6.48], [8.447, 5.785, 8.613], [2.76, 0.124, 5.74], [0.438, 2.083, 5.969], [8.968, 5.958, 10.161], [2.792, 8.955, 5.326], [10.279, 9.867, 14.115], [0.799, 1.847, 14.378], [1.498, 6.176, 10.952], [8.15, 7.057, 11.028], [2.408, 10.423, 14.025], [0.823, 3.657, 5.585], [3.526, 8.362, 10.767], [6.116, 1.185, 9.927], [6.43, 0.448, 12.461], [8.269, 2.021, 11.313], [1.475, 1.986, 11.382], [3.788, 9.513, 8.127], [1.086, 4.467, 8.036], [6.609, 2.054, 5.475], [2.963, 7.455, 6.157], [4.474, 7.172, 10.151], [4.731, 3.863, 5.85], [6.54, 5.435, 12.312], [4.083, 5.663, 9.61], [4.02, 1.155, 5.321], [4.364, 5.699, 14.552], [8.948, 8.893, 16.178], [4.118, 9.086, 12.095], [8.201, 5.135, 7.156], [9.337, 1.757, 5.727], [6.716, 5.608, 6.587], [0.224, 2.994, 11.823], [8.079, 3.522, 7.184], [2.84, 0.066, 7.359], [6.01, 0.874, 8.349], [4.816, 4.583, 10.55], [5.057, 2.26, 6.007], [9.622, 5.495, 6.386], [9.356, 3.144, 10.939], [6.71, 1.583, 11.395], [3.342, 8.028, 7.634], [1.396, 0.926, 5.279], [5.08, 5.308, 6.575], [-0.068, 8.83, 15.47], [7.407, 6.794, 12.471], [7.493, 1.018, 7.67], [2.819, 2.281, 12.196], [1.242, 9.451, 16.263], [1.676, 6.366, 6.174], [2.504, 5.522, 9.849], [5.011, 8.5, 13.366], [9.82, 3.003, 9.406], [4.261, 6.503, 5.776], [3.422, 9.569, 9.699], [8.259, 6.696, 13.798], [0.707, 5.04, 6.523], [0.946, 0.398, 13.573], [0.707, 1.94, 7.551], [1.565, 5.399, 12.339], [5.08, 1.998, 7.62], [5.837, 2.816, 12.066], [8.742, 4.802, 22.112], [5.178, 10.289, 19.922], [5.706, 5.701, 15.392], [3.491, 2.216, 23.218], [6.991, 2.216, 23.22], [3.49, 5.011, 18.104], [5.24, 6.165, 23.593], [1.682, 8.937, 18.275], [5.245, 2.336, 19.794], [1.721, 7.544, 19.787], [8.933, 2.307, 19.306], [8.694, 9.053, 18.247], [-0.013, 8.939, 21.836], [8.744, 3.36, 23.642], [3.49, 8.938, 21.833], [1.757, 5.076, 20.009], [6.889, 2.649, 17.916], [3.495, 6.216, 21.634], [-0.083, 10.164, 18.253], [8.667, 5.06, 19.89], [6.985, 8.937, 21.835], [8.735, 10.051, 22.119], [6.989, 6.218, 21.634], [8.736, 0.916, 23.592], [8.651, 10.361, 19.992], [-0.01, 6.367, 19.511], [5.238, 10.054, 22.122], [6.995, 3.688, 21.826], [1.74, 3.358, 23.636], [0.103, 1.178, 19.478], [5.264, 5.063, 19.974], [5.208, 3.768, 18.382], [3.543, 2.512, 17.894], [-0.009, 6.219, 21.633], [5.243, 4.804, 22.111], [5.24, 0.92, 23.599], [-0.012, 7.461, 23.222], [3.575, 2.271, 14.888], [3.489, 7.462, 23.222], [0.028, 7.635, 17.945], [8.735, 8.606, 23.647], [8.699, 7.586, 19.679], [8.529, 3.939, 18.108], [3.497, 7.855, 17.967], [6.964, 6.494, 19.525], [-0.011, 2.215, 23.216], [1.739, 6.162, 23.589], [3.493, 3.686, 21.824], [1.739, 0.916, 23.589], [-0.013, 0.968, 21.633], [1.816, 2.37, 19.93], [7.061, 1.21, 19.454], [6.986, 7.462, 23.223], [2.95, 5.263, 15.184], [1.86, 3.714, 18.442], [1.739, 10.05, 22.117], [5.216, 9.013, 18.312], [3.472, 6.468, 19.518], [5.251, 7.625, 19.771], [8.716, 4.533, 16.186], [0.065, 4.777, 18.135], [3.475, 10.367, 17.861], [3.497, 0.968, 21.635], [1.739, 8.605, 23.645], [3.527, 1.152, 19.523], [1.839, 10.29, 19.918], [6.986, 0.968, 21.636], [-0.009, 3.688, 21.822], [5.236, 8.609, 23.651], [1.743, 4.802, 22.111], [8.739, 6.164, 23.591], [5.242, 3.362, 23.637], [8.712, 4.6, 11.032], [2.204, 3.752, 13.752], [4.194, 7.162, 13.82], [9.889, 3.158, 15.214], [0.855, 2.12, 17.578], [7.686, 6.437, 15.828], [1.863, 7.594, 13.638], [8.06, 9.942, 13.548], [2.381, 1.06, 16.192], [0.984, 5.684, 16.209], [5.094, 9.627, 14.473], [6.877, 5.173, 17.978], [6.943, 10.295, 18.04], [4.326, 0.943, 13.39], [6.897, 7.783, 17.777], [0.18, 7.336, 14.991]]}, "notes_on_the_results": {"known_limit": "Where our DFT code holds a lanthanide's 4f shell in the core, it uses pslibrary's PAW files with an added f projector. That projector was set by agreement with VASP, so a repeat in VASP isn't wholly independent. "}, "run_times": ["melt and quench of 2 cells with the learned potential PET-MAD, 64 runs (160 atoms): 2,062 to 4,887 s each on 4 vCPUs (AMD EPYC, Intel Xeon).", "r²SCAN relaxation in our DFT code, 120 runs (160 atoms): 135 to 909 s each on 16 vCPUs (AMD EPYC, Intel Xeon).", "HSE06 single point in our DFT code, 3 runs (160 atoms): 547 to 818 s each on 16 vCPUs (AMD EPYC)."]}